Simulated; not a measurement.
{"formula": "Mn3Sn(PO4)6", "space_group": "P1", "property": "effective masses", "method": {"name": "r²SCAN+U without spin–orbit coupling or phonons, as the bare bands' conductivity masses, averaged over each edge's carriers at 300 K", "program": "The DFT code and BoltzTraP2 26.3.1"}, "notes": ["A carrier's mass is the harmonic mean over directions.", "The distance to the next band is the least at one k-point, among the states within 0.1 eV of the edge.", "The moments are held in their order, which a real crystal may have lost at 300 K. Another order, even of nearly the same energy, can halve or double a heavy mass.", "Values are capped at 50 mₑ. A heavier mass is only rough, and the interpolation's noise can make it far too light.", "These masses can depend strongly on the U, and with the same U two codes differed by a quarter in one of our tests. Real carriers in such a crystal may hop as small polarons, which are left out.", "The remaining notes are on the crystal's structure and ground state.", "In our tests on oxides, the gap in r²SCAN with a U missed measured ones by 0.5 eV on average, and was about as often too wide as too narrow.", "r²SCAN+U can choose the wrong magnetic order, or give one to a crystal that really has none."], "caution": "Some of these results are doubtful; see the notes after them.", "values": {"electron_mass_mₑ": 32, "electron_masses_by_direction_mₑ": {"at 14° from [1−10]": 14, "at 14° from c": "over 50", "at 17° from [110]": "over 50"}, "electron_density_of_states_mass_mₑ": 11, "effective_density_of_conduction_states_at_300_K_per_cm3": 9e+20, "distance_to_the_next_conduction_band_of_its_spin_eV": 0.01, "hole_mass_mₑ": 30, "hole_masses_by_direction_mₑ": {"along [101]": 18, "at 17° from the normal to the ac plane": 38, "at 18° from [10−1]": "over 50"}, "hole_density_of_states_mass_mₑ": 14, "effective_density_of_valence_states_at_300_K_per_cm3": 1.3e+21, "distance_to_the_next_valence_band_of_its_spin_eV": 0.01}, "structure": {"cell": {"a": 8.186, "b": 8.209, "c": 8.637, "alpha": 61.69, "beta": 89.78, "gamma": 60.17}, "sites": [["Mn", "1a", 0, 0, 0], ["Mn", "1a", 0.2105, 0.577, 0.6297], ["Mn", "1a", 0.7126, 0.5916, 0.1074], ["Sn", "1a", 0.499, 0.018, 0.4697], ["P", "1a", 0.0955, 0.0883, 0.2974], ["P", "1a", 0.3173, 0.0859, 0.8084], ["P", "1a", 0.3974, 0.518, 0.3008], ["P", "1a", 0.6014, 0.503, 0.8111], ["P", "1a", 0.8303, 0.7826, 0.3029], ["P", "1a", 0.8966, 0.7922, 0.8056], ["O", "1a", 0.1029, 0.6681, 0.7878], ["O", "1a", 0.1143, 0.0637, 0.1301], ["O", "1a", 0.1531, 0.8698, 0.4726], ["O", "1a", 0.1675, 0.0214, 0.8473], ["O", "1a", 0.2029, 0.6993, 0.139], ["O", "1a", 0.2309, 0.1589, 0.3113], ["O", "1a", 0.2427, 0.3028, 0.7987], ["O", "1a", 0.3434, 0.1123, 0.6268], ["O", "1a", 0.36, 0.4883, 0.4824], ["O", "1a", 0.4576, 0.4433, 0.7907], ["O", "1a", 0.4735, 0.3077, 0.3016], ["O", "1a", 0.5144, 0.9013, 0.9676], ["O", "1a", 0.5446, 0.5864, 0.265], ["O", "1a", 0.5571, 0.7098, 0.635], ["O", "1a", 0.5862, 0.5347, 0.9748], ["O", "1a", 0.621, 0.9047, 0.3115], ["O", "1a", 0.7434, 0.9384, 0.6188], ["O", "1a", 0.8132, 0.3119, 0.8502], ["O", "1a", 0.8517, 0.9687, 0.1577], ["O", "1a", 0.8601, 0.6176, 0.2502], ["O", "1a", 0.8662, 0.6125, 0.9488], ["O", "1a", 0.8772, 0.9496, 0.8629], ["O", "1a", 0.8811, 0.2727, 0.2607], ["O", "1a", 0.9814, 0.6494, 0.4913]], "relaxed_in": "r²SCAN+U (U = 1.7 eV on Mn)", "starting_structure": "a calculated one from the Materials Project"}, "ground_state": {"method": "r²SCAN+U", "program": "dft", "energy_above_hull_meV_per_atom": 87, "magnetic_order": "antiferromagnetic", "kind_of_order_is_decided_in_this_method": false}, "notes_on_the_results": {"notes": ["Electrons: 13.5 mₑ at 14° from [1−10], 53 at 14° from c and 1400 at 17° from [110], with a harmonic mean of 31.9. Their density-of-states mass, with all bands and valleys, is 10.9 mₑ. At the edge's own wavevector, the next band of its spin lies 0.06 eV higher. Among the states within 0.1 eV of the edge, that vertical distance falls to about 0.01 eV.", "Holes: 17.7 mₑ along [101], 38.4 at 17° from the normal to the ac plane and 54 at 18° from [10−1], with a harmonic mean of 29.7. Their density-of-states mass, with all bands and valleys, is 13.8 mₑ. At the edge's own wavevector, the next band of its spin lies 0.06 eV lower. Among the states within 0.1 eV of the edge, that vertical distance falls to about 0.01 eV.", "The gap of these bands, 0.16 eV, is well under HSE06's, 0.77, but HSE06 can overstate the gaps of such compounds, so either may be the nearer.", "The real crystal may be a metal, without these band edges.", "The magnetic cell is twice as large as the crystal's primitive cell. That folds the bands, so the next band can be the same one, brought from another wavevector.", "The interpolation failed our checks on a uniform k-mesh of 75 points, so these masses are from one of 196, with any finer points near the band edges.", "The remaining notes are on the crystal's structure and ground state.", "The crystal's relaxation began in space group R3 with 34 atoms in the primitive cell, and didn't keep that symmetry.", "The magnetic order is undecided, since the lowest states are too close to rank with confidence.", "Against the structure on which the magnetic orders were first compared, the lowest one's relaxation shifts atoms by up to 0.20 Å.", "The magnetic order is in doubt, since the runs that ranked the orders may have filled the orbitals differently.", "The ground state's band edges weren't searched for again with spin–orbit coupling, so its gap with that may be too wide."], "on_the_method": {"known_error": "We have no test on magnets or on bands as narrow as its electrons' and holes', whose masses depend strongly on the functional and the U, and whose real carriers often hop as small polarons."}}, "run_times": {"this_property": ["r²SCAN+U single point with band energies, 16 runs (68 atoms, 108 k-points, spin-polarised): from 2.8 min (bands at 38 k-points) to 17 min (bands at 160 k-points) on 16 vCPUs, summing to 2.2 h.", "BoltzTraP2, band interpolation and Boltzmann transport, 2 runs (68 atoms, 34 bands): 6 s (102 irreducible k-points) and 6 s (617 irreducible k-points) on 4 vCPUs (Intel Xeon).", "Together these used 35 vCPU-hours."]}}